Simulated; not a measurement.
{"formula": "Sr2Pd4BiAs3", "space_group": "P-4m2", "property": "relaxed structure and formation energy", "method": {"name": "r²SCAN", "program": "our DFT code", "known_error": "On compounds other than oxides and halides in our tests, it missed measured formation enthalpies by 0.06 eV per atom and volumes by 1.6% on average. Its competing phases and elements may have used any of our builds. Put on one zero, their energies agreed within 0.13 meV per atom in nine of ten, but about one magnetic run in fifty ended in another state."}, "notes": ["A learned potential took the relaxation's first steps, and DFT finished it. No distortion of lower symmetry was looked for, except any that an order of spins or orbitals brings, so the crystal may be unstable against one.", "The values with spin–orbit coupling rest on a further run, with no atom moved. All the others leave it out. In our tests on six compounds, our DFT code and VASP differed by 0.01 eV per atom on average in the coupling's effect on the formation energy.", "The hull is built from a list of measured and predicted phases of these elements, in the same method. Most of those were relaxed by a learned potential and then loosely by DFT, which in a few left the potential's cell as it was.", "In our tests the cohesive energies of 22 transition metals missed by 0.4 eV per atom on average, and a compound carries its elements' errors in proportion.", "Without spin–orbit coupling, which lowers free atoms of Tl, Pb, Bi and Po, the cohesive energy is too high.", "The states at the Fermi level are averaged over about 0.1 eV.", "A label such as Pd1 counts that element's sites, in the structure's order.", "Our list of phases has no other structure of this formula, so none was compared."], "structure": {"cell": {"a": 4.478, "c": 10.61}, "sites": [["Sr", "2g", 0, 0.5, 0.2337], ["Pd", "1a", 0, 0, 0], ["Pd", "1b", 0.5, 0.5, 0], ["Pd", "2g", 0, 0.5, 0.6467], ["Bi", "1c", 0.5, 0.5, 0.5], ["As", "1d", 0, 0, 0.5], ["As", "2g", 0, 0.5, 0.8786]], "relaxed_in": "r²SCAN", "before_relaxation": {"source": "a calculated one from the Alexandria database", "space_group": "P-4m2", "cell": {"a": 4.473, "c": 10.881}, "sites": [["Sr", "2g", 0, 0.5, 0.2326], ["Pd", "1a", 0, 0, 0], ["Pd", "1b", 0.5, 0.5, 0], ["Pd", "2g", 0, 0.5, 0.6491], ["Bi", "1c", 0.5, 0.5, 0.5], ["As", "1d", 0, 0, 0.5], ["As", "2g", 0, 0.5, 0.8773]]}}, "values": {"formation_energy_eV_per_atom": -0.754, "energy_above_hull_meV_per_atom": 66, "cohesive_energy_eV_per_atom": 3.84, "band_gap_eV": 0.0, "states_at_fermi_level_per_eV_per_atom": 0.45, "unenhanced_sommerfeld_coefficient_mJ_per_K2_per_mol_of_atoms": 1.06, "density_g_per_cm3": 8.08, "volume_Å3_per_atom": 21.28, "magnetic_order": "none", "formation_energy_with_spin_orbit_eV_per_atom": -0.741, "band_gap_with_spin_orbit_eV": 0.0, "states_at_fermi_level_with_spin_orbit_per_eV_per_atom": 0.47, "dimensions_of_bonding": 3, "is_polar": false, "nearest_neighbours_Å": {"Pd–As": 2.46, "Pd–Bi": 2.73, "Sr–Pd": 3.34}, "neighbours": {"Sr": "8 Pd (4 at 3.34 and 4 at 3.41 Å), 6 As (4 at 3.38 and 2 at 3.60 Å) and 2 Bi at 3.60 Å [1 more As at 3.77 Å]", "Pd1 and Pd2": "4 As at 2.58 Å, 4 Pd at 3.17 Å and 4 Sr at 3.34 Å [PdAs₄ tetrahedron, angles 104 to 120°]", "Pd3": "3 As (1 at 2.46 and 2 at 2.73 Å), 2 Bi at 2.73 Å and 4 Sr at 3.41 Å", "Bi": "4 Pd at 2.73 Å, 4 As at 3.17 Å and 4 Sr at 3.60 Å", "As1": "4 Pd at 2.73 Å, 4 Bi at 3.17 Å and 4 Sr at 3.60 Å [distorted AsPd₄Bi₄Sr₄ cuboctahedron]", "As2": "5 Pd (1 at 2.46 and 4 at 2.58 Å) and 4 Sr at 3.38 Å"}, "lowest_mixture_of_other_formulas": [{"formula": "Sr2Pd3As3", "space_group": "Immm", "share_of_atoms": 0.8, "formation_energy_eV_per_atom": -0.951, "structure_is_by_analogy": true}, {"formula": "PdBi", "space_group": "P6_3/mmc", "share_of_atoms": 0.2, "formation_energy_eV_per_atom": -0.298, "structure_is_from": "the Materials Project"}], "energy_above_that_mixture_meV_per_atom": 66}, "notes_on_the_results": {"notes": ["Through its 6 As, Sr shares faces with 2 Sr, edges with 2 Sr, 9 Pd and 2 Bi, and corners with 8 Sr (Sr–As–Sr 128 to 139°), 10 Pd and 4 Bi. Through their 4 As, Pd1 and Pd2 each share edges with 4 Sr and 4 Pd, and corners with 8 Sr and 8 Pd (Pd–As–Pd 120°). Through its 3 As, Pd3 shares edges with 5 Sr and 2 Bi, and corners with 2 Sr, 10 Pd (Pd–As–Pd 109 to 120°) and 4 Bi. Through its 4 As, Bi shares edges with 4 Sr, 4 Pd and 4 Bi, and corners with 8 Sr, 8 Pd and 4 Bi (Bi–As–Bi 180°).", "The formation energy is relative to fcc Sr (ferromagnetic in r²SCAN, unlike the real metal; the moments lower that metal by about 8 meV per Sr atom), fcc Pd (ferromagnetic in r²SCAN, unlike the real metal; the moments lower that metal by about 10 meV per Pd atom), rhombohedral Bi and black As (not its usual form).", "No lower state came from starting with parallel or opposed spins."]}, "run_times": {"relaxation_and_ground_state": ["The learned potential PET-MAD, first guess at the structure, which DFT may not use (10 atoms): 21 s on 4 vCPUs (AMD EPYC).", "Our DFT code, r²SCAN single point, 8 runs: from 10 s (10 atoms, 144 k-points, light settings) to 41 s (20 atoms, 72 k-points, spin-polarised, light settings) on 4 vCPUs (AMD EPYC), summing to 2.6 min.", "Our DFT code, r²SCAN single point, 2 runs (20 atoms, 72 k-points, spin-polarised, light settings): 22 to 27 s each on 16 vCPUs (AMD EPYC).", "Our DFT code, r²SCAN relaxation (10 atoms, 196 k-points, 4 steps): 11 s on 16 vCPUs (AMD EPYC).", "Our DFT code, r²SCAN single point with band energies (10 atoms, 200 k-points, bands at 121 k-points): 20 s on 16 vCPUs (AMD EPYC).", "Our DFT code, r²SCAN single point with density of states (10 atoms, 147 k-points, 1,176-point k-mesh for the density of states): 16 s on 16 vCPUs (AMD EPYC).", "Our DFT code, r²SCAN+SOC single point with density of states (10 atoms, 147 k-points, 1,176-point k-mesh for the density of states): 54 s on 16 vCPUs (AMD EPYC).", "Together these used 52 vCPU-minutes."]}}